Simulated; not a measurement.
{"formula": "PbGa2I2Br2", "space_group": "C2/m", "property": "Bader charges", "method": {"name": "r²SCAN+rVV10, with Bader's analysis of the density", "program": "our DFT code", "known_error": "In our tests on over 100 crystals, our DFT code's and VASP's mean charges of an element differed by 0.01 e in the median, and by about 0.3 e at most, in perchlorates, where our DFT code's match a calculation with all the electrons."}, "notes": ["A Bader charge is not an oxidation state: in a salt it's usually smaller, and in an alloy it also counts how the atoms share the space.", "Our own script averages the atoms' charges, and gives any maximum of the density on a bond between two like atoms of a non-metal or metalloid to those atoms.", "The values leave out spin–orbit coupling.", "The remaining notes are on the crystal's structure and ground state.", "Without spin–orbit coupling, the gap in r²SCAN+rVV10 of a halide of Tl or Pb is typically about 10% too narrow.", "With spin–orbit coupling a gap in r²SCAN+rVV10 is usually too narrow, so it needn't be nearer the real one than the gap without."], "values": {"mean_charges_e": {"Pb": 1.06, "Ga": 0.64, "I": -0.54, "Br": -0.63}, "mean_basin_volumes_Å3": {"Pb": 26.1, "Ga": 24.2, "I": 47.6, "Br": 36.8}}, "structure": {"cell": {"a": 14.865, "b": 4.403, "c": 8.864, "beta": 120.03}, "sites": [["Pb", "2a", 0, 0, 0], ["Ga", "4i", 0.129, 0, 0.5336], ["I", "4i", 0.4519, 0, 0.215], ["Br", "4i", 0.2172, 0, 0.3059]], "relaxed_in": "r²SCAN+rVV10", "starting_structure": "a calculated one from the Alexandria database"}, "ground_state": {"method": "r²SCAN+rVV10", "program": "our DFT code", "energy_above_hull_meV_per_atom": 105, "magnetic_order": "none"}, "notes_on_the_results": {"notes": ["The basins leave out 3% of the cell, where the density is under 0.001 electrons per bohr³."]}, "run_times": {"this_property": ["Our DFT code, r²SCAN+rVV10 single point with Bader charges (7 atoms, 189 k-points): 41 s on 4 vCPUs (Intel Xeon)."]}}